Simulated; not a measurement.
{"formula": "Ba3In2O6", "space_group": "I4/mmm", "property": "pair of antisites", "of": {"defect": "Ba and In on each other's sites", "charge": 0}, "method": {"name": "r²SCAN supercell, relaxed in a fixed cell", "program": "dft", "known_error": "It wasn't checked against measurement; in seven tests a larger cell changed it by up to 0.34 eV, and may change it by more where the two atoms aren't neighbours or leave their sites."}, "notes": ["Two nearby atoms of unlike elements, from among Ba and In, were exchanged in a supercell of 99 atoms that repeats every 12.6 Å, and all atoms were relaxed in the fixed cell.", "Only the neutral defect was calculated, though in a crystal with a gap a charged one may cost less.", "An element's sites are numbered in the order in which the structure lists them.", "The remaining notes are on the crystal's structure and ground state.", "The gap of an oxide of Zn, Cd, In or tetravalent Sn in r²SCAN is often half the real one."], "values": {"energy_to_exchange_two_nearby_atoms_eV": 2.47}, "structure": {"cell": {"a": 4.203, "c": 21.652}, "sites": [["Ba", "2a", 0, 0, 0], ["Ba", "4e", 0, 0, 0.1831], ["In", "4e", 0, 0, 0.3977], ["O", "4e", 0, 0, 0.3016], ["O", "8g", 0, 0.5, 0.084]], "relaxed_in": "r²SCAN", "starting_structure": "a measured one from the Crystallography Open Database"}, "ground_state": {"method": "r²SCAN", "program": "dft", "energy_above_hull_meV_per_atom": 0, "magnetic_order": "none"}, "notes_on_the_results": {"notes": ["The cheapest pair is Ba1–In (3.71 Å), whose exchange takes 2.47 eV.", "The mean distance to the atoms that were nearest to each site goes from 2.78 to 2.61 Å with In on Ba1's site and from 2.13 to 2.53 Å with Ba on In's site. The distances that shorten by 0.4 Å or more, to under 3.6 Å, are 1 Ba–In from 3.96 to 3.53 Å, 4 In–O from 2.78 to 2.21 Å, 2 In–O from 2.78 to 2.34 Å, 2 In–O from 4.55 to 3.40 Å, 2 O–O from 3.64 to 2.82 Å and 2 O–O from 4.70 to 3.20 Å. Besides, 2 O move by 1.2 Å.", "The crystal's gap in r²SCAN is 1.36 eV, and the swap leaves no level deep in it, and no free electrons or holes.", "A learned potential (PET-OMat) gave DFT its first guesses. It also pushed the atoms around this pair to look for other minima, and the lowest that it reached in that way led DFT to the form that counts. Also relaxed: Ba1–In (3.71 Å) from its first guess, 0.08 eV higher; Ba2–In (3.45 Å), 0.61 eV higher."]}, "run_times": {"this_property": ["The learned potential PET-OMat, relaxations of a supercell with an antisite pair (99 atoms, 2 defect positions): 59 s on 16 vCPUs (AMD EPYC).", "r²SCAN relaxation in a fixed cell, 4 runs (99 atoms, 9 k-points): from 5.6 min (4 steps) to 8.9 min (7 steps) on 16 vCPUs, summing to 30 min.", "r²SCAN single point, 8 runs (99 atoms): from 2.5 min (16 k-points) to 5.6 min (9 k-points, spin-polarised) on 16 vCPUs, summing to 35 min.", "r²SCAN single point, 2 runs (11 atoms): 7 s (81 k-points) and 9 s (144 k-points) on 4 vCPUs (Intel Xeon).", "Together these used 18 vCPU-hours.", "Its runs, timed or not, include those on the perfect crystal."]}}